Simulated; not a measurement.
{"formula": "Mg2PdAu8", "space_group": "C2/m", "property": "optical response and colour of a metal", "method": {"name": "r²SCAN", "program": "dft", "known_error": "In our tests on 21 metals, its reflectance near 633 nm missed the measured one by 4 percentage points in the median, but by 19 to 28 in copper, TiN and AuAl₂, and in an earlier test by 38 in VN."}, "notes": ["The spectrum is that of independent particles, without local fields or spin–orbit coupling. The free electrons' damping isn't calculated, but taken as 0.1 eV. The transitions between bands are smeared by 0.1 eV, and their lifetimes, which would smooth peaks and dips, are left out.", "A reflectance is a flat surface's at normal incidence, and the colour is that of its mirror reflection in daylight. They and ε are means over polarisations. The film is free-standing and has that mean ε, and the sunlight is AM1.5G. The sphere is far smaller than the wavelength, and a value for a range is a mean over photon energy.", "r²SCAN puts the filled d bands of Au too high, so any transitions from them begin too low, in a true metal by some tenths of an eV.", "The lowest plasmon is taken as the first energy at which ε₁ rises through zero with an ε₂ under 2, or under 5 if that zero is sharp."], "values": {"unscreened_plasma_energy_of_free_electrons_eV": 6.47, "least_unscreened_plasma_energy_over_polarisations_eV": 6.07, "polarisation_of_plasmon_and_onset": "in the direction in which the crystal conducts best", "lowest_plasmon_eV": null, "interband_onset_eV": null, "reflectance_percent": {"450 nm": 48, "550 nm": 64, "633 nm": 74, "650 nm": 76}, "permittivity_at_633_nm": {"ε1": -12, "ε2": 8.8}, "interband_ε2": {"0.5 eV": 104, "0.75 eV": 57, "1 eV": 33, "1.25 eV": 21, "1.5 eV": 13, "2 eV": 8.1, "3 eV": 8.7, "5 eV": 4.7}, "plasmonic_quality_−ε1/ε2_at_633_nm": 1.4, "colour_CIELAB": {"L*": 84, "a*": 2, "b*": 15, "C*": 15}, "sunlight_absorbed_by_an_opaque_piece_percent": 26, "daylight_through_a_10_nm_film_percent": 40, "width_of_hyperbolic_range_eV": 0.0, "absorption_of_a_small_sphere_in_water_um2_per_um3": {"400 to 700 nm": 27, "700 to 1350 nm": 2.6}, "mean_interband_ε2_from_800_to_2500_nm": 41}, "structure": {"cell": {"a": 14.801, "b": 4.054, "c": 6.528, "beta": 106.18}, "sites": [["Mg", "4i", 0.366, 0, 0.8202], ["Pd", "2a", 0, 0, 0], ["Au", "4i", 0.0884, 0, 0.4457], ["Au", "4i", 0.181, 0, 0.9082], ["Au", "4i", 0.2696, 0, 0.3628], ["Au", "4i", 0.4548, 0, 0.259]], "relaxed_in": "r²SCAN", "starting_structure": "a calculated one from the Alexandria database"}, "ground_state": {"method": "r²SCAN", "program": "dft", "energy_above_hull_meV_per_atom": 6, "magnetic_order": "none"}, "notes_on_the_results": {"notes": ["The free electrons' plasma energy is 6.47 eV (6.7 along b, 6.6 along a and 6.1 perpendicular to the ab plane). The plasmon is given for light polarised in the direction in which the crystal conducts best. That polarisation's ε₁ first rises through zero at 6.20 eV, but with an ε₂ of 3.9 that is too damped to count as a plasmon. With such a loss a zero counts only if its width is under a fifth of its energy, and this one's width is more than that energy. That polarisation has no plasmon up to 24 eV.", "Up to 8 eV, the mean ε₂ of the transitions between bands has a local peak of 9.1 at 3.2 eV. For light polarised in the direction in which the crystal conducts best, the ε₂ of the transitions between bands is already over 1 at 0.3 eV, the lowest energy that is looked at, so no onset is given.", "At 633 nm, depending on the polarisation, the reflectance runs from 71 to 77%, a contrast of 6 points.", "The absorption of a small sphere of it in water has no strong, clear peak between 0.5 and 5 eV, but rises to 88 μm² per μm³ by 5 eV. The sphere's plasmon needs ε₁ near −3.5 and a small ε₂.", "From 5.78 eV to 6.80 eV, ε₁ is negative for one polarisation and positive for another, and that is the widest of several such stretches. But to count as hyperbolic it has to be larger in size than ε₂ in both, and no such range is 0.05 eV wide. Within that stretch it comes nearest at 6.11 eV, where ε is −0.18 + 4.0i at 45° from a and 0.18 + 4.0i at 29° from c."]}, "run_times": {"this_property": ["r²SCAN single point with independent-particle optics (11 atoms, 360 k-points, 180-point k-mesh for the optics, 158 bands, k·p interpolation between the k-points): 63 s on 16 vCPUs (AMD EPYC)."]}}